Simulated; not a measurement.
{"formula": "W3MoSe8", "space_group": "P-6m2", "property": "Pockels effect", "method": {"name": "r²SCAN perturbation theory for χ⁽²⁾, the Raman tensors and the Born charges, and r²SCAN+rVV10 finite displacements for the vibrations at Γ, in a clamped cell at 0 K and at low optical frequency", "program": "The DFT code, with our own scripts for combining those by Veithen, Gonze and Ghosez's formula", "known_error": "In our tests on three crystals whose gaps in r²SCAN are under 1.5 eV, CdSe's r was 0.9 times the measured one, GaAs's 1.4 times, and CuCl's had the wrong sign."}, "notes": ["r is in Voigt's notation, with x along a and z along c. Symmetry gives the entries that aren't listed, and all change sign in the inverted crystal.", "Each largest value is over all polarisations of the light and directions of the field. The field's sense, which isn't given, is the one that makes r positive, and its parts' signs follow that.", "A field E changes the refractive index n by −n³rE/2.", "The values leave out spin–orbit coupling."], "caution": "The crystal's structure or ground state is in some doubt; see the notes after the results.", "values": {"largest_r_pm_per_V": 0.1, "largest_n3r_pm_per_V": 5.54, "largest_n3r_over_the_permittivity_along_the_field_pm_per_V": 0.37, "of_the_largest_r": {"light_polarised": "along a", "field": "at θ = 90° from z and φ = 90° from x", "electrons_part_pm_per_V": 0.11, "ions_part_pm_per_V": -0.01, "clamped_permittivity_along_the_field": 15.0, "vibrations_that_give_most": [{"frequency_cm-1": 248, "part_pm_per_V": 0.04, "kinetic_energy": "54% on Se and 46% on W"}, {"frequency_cm-1": 287, "part_pm_per_V": -0.03, "kinetic_energy": "62% on Mo and 38% on Se"}, {"frequency_cm-1": 248, "part_pm_per_V": -0.02, "kinetic_energy": "54% on Se and 46% on W"}]}, "of_the_largest_n3r_over_the_permittivity": {"light_polarised": "along a", "field": "at θ = 60° from z and φ = 90° from x", "refractive_index": 3.848, "r_pm_per_V": 0.08, "electrons_part_pm_per_V": 0.09, "ions_part_pm_per_V": -0.01, "clamped_permittivity_along_the_field": 12.9, "vibrations_that_give_most": [{"frequency_cm-1": 248, "part_pm_per_V": 0.04, "kinetic_energy": "54% on Se and 46% on W"}, {"frequency_cm-1": 287, "part_pm_per_V": -0.03, "kinetic_energy": "62% on Mo and 38% on Se"}]}, "r_pm_per_V": {"r22": -0.1}, "electrons_parts_pm_per_V": {"r22": -0.11}, "ions_parts_pm_per_V": {"r22": 0.01}, "refractive_indices_for_light_polarised": {"across c": 3.848, "along c": 2.536}}, "structure": {"cell": {"a": 3.301, "c": 26.271}, "sites": [["W", "1a", 0, 0, 0], ["W", "2h", "1/3", "2/3", 0.2502], ["Mo", "1b", 0, 0, 0.5], ["Se", "2g", 0, 0, 0.1869], ["Se", "2g", 0, 0, 0.3136], ["Se", "2h", "1/3", "2/3", 0.0634], ["Se", "2h", "1/3", "2/3", 0.4369]], "relaxed_in": "r²SCAN+rVV10", "starting_structure": "an ordered model of a disordered alloy, made by putting other elements into a structure from the Materials Project or the Crystallography Open Database and relaxing it with the learned potential PET-OMat"}, "ground_state": {"method": "r²SCAN+rVV10", "program": "dft", "energy_above_hull_meV_per_atom": 1, "magnetic_order": "none"}, "notes_on_the_results": {"notes": ["The electrons' response keeps r²SCAN's own gap, which is about 1.2 eV on its k-mesh, though a mesh can miss the band edges. The cell is clamped, as above its acoustic resonances, so the part that a piezoelectric strain adds is left out.", "The product n³r is largest for about the same light and field as r.", "The remaining notes are on the crystal's structure and ground state.", "At its size, the gap in r²SCAN+rVV10 is typically 20 to 40% too narrow, by our tests, and can be under half the real one."]}, "run_times": {"this_property": ["r²SCAN DFPT Raman tensors and χ⁽²⁾ with their ground state (12 atoms, 49 k-points, 392-point k-mesh for the density and further k-points of its own for the field's response): 4.7 min on 16 vCPUs (AMD EPYC).", "r²SCAN+rVV10 finite-difference Γ-point phonons with their ground state (12 atoms, 200 k-points): 2.8 min on 16 vCPUs (AMD EPYC).", "r²SCAN DFPT permittivity and Born charges with their ground state (12 atoms, 200 k-points, further k-points of its own for the field's response): 48 s on 16 vCPUs (AMD EPYC).", "Together these used 2.2 vCPU-hours."]}}